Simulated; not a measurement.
{"material": "amorphous Al₆₀Si₄₀ oxynitride with 10% N", "family": "silicate glasses and oxynitrides", "design": {"base": "Si", "second": "Al", "second_percent": 60, "third": null, "third_percent": 0, "fourth": null, "fourth_percent": 0, "nitrogen": 10}, "nominal_atomic_percent": {"Al": 22.91, "N": 6.18, "O": 55.64, "Si": 15.27}, "method": "One cell of this glass, which learned potentials quenched from the melt and DFT then relaxed. One cell's values scatter about the glass's. Springs kept the hot anions from pairing. So fast a quench leaves more disorder than a real glass has, and the composition may really crystallise or unmix. VASP then calculated the cells in r²SCAN+rVV10 at one k-point, without spin. A cell counts as relaxed if no force is over 0.15 eV/Å. A learned potential proposes how the ions follow a strain or a field, and directions in which it slides are pinned. That can leave one cell's modulus a fifth too high. The moduli are Voigt's averages, an upper bound. Neighbours are counted within 1.32 times the cation's usual distance to its three nearest anions, and their means are over the cations. The mean bond length averages each kind of bond's median. The formation energy is from the elements' crystals and molecules, whose runs had their own cutoff and k-meshes, with no correction. The electrons' responses are plain r²SCAN's. The spectrum is of independent electrons on a finer mesh, with the empty bands raised by HSE06's shift. Tauc's line is fitted where α is 30,000 to 200,000 per cm, and no gap is given where it ends well below the cells' lowest transitions. The index is at 633 nm, from ε∞ in a finite field, with that spectrum's dispersion.", "check_against_measurements": {"summary": "Against measurements on dense films and bulk glasses of oxides and oxynitrides, this method's mean error, and its root-mean-square error in a change, were: density 1% low and 5% (45 cases); Young's modulus 18% low and 21% (29 cases); index 1% high and 3% (34 cases); dielectric constant κ 3% low and 37% (76 cases); Tauc gap 13% low and 23% (31 cases, and 1 with no value). Over amorphous materials of all sorts, they were 1% high and 2% for 50 bond lengths, and 1% high and 13% for 53 coordination numbers. No formation energy or thermal conductivity was compared.", "properties": {"density": {"bar": "met", "least_change_taken_as_resolved": "12%"}, "Young's modulus": {"bar": "missed, with an error in a change of 21% (23% among films), against a bar of 11% and 64% for predicting no change", "least_change_taken_as_resolved": "26%"}, "refractive index": {"bar": "missed, with an error in a change of 4.1% among films, against a bar of 3.5% and 19% for predicting no change", "least_change_taken_as_resolved": "7%"}, "dielectric constant κ": {"bar": "missed, with an error in a change of 37% (45% among films), against a bar of 15% and 90% for predicting no change", "least_change_taken_as_resolved": "45%"}, "Tauc gap": {"bar": "missed, with an error in a change of 23%, against a bar of 9% and 39% for predicting no change", "least_change_taken_as_resolved": "26%"}, "mean bond length": {"bar": "missed, with an error in a change of 2.7% among films, against a bar of 2% and 22% for predicting no change", "least_change_taken_as_resolved": "4%"}, "mean coordination number": {"bar": "missed, with an error in a change of 13% (15% among films), against a bar of 10% and 69% for predicting no change", "least_change_taken_as_resolved": "17%"}}}, "atoms_in_the_cell": {"Al": 22, "N": 6, "O": 54, "Si": 15}, "density_g_per_cm3": 2.938, "youngs_modulus_gpa": 130.894, "mean_coordination": 4.162, "mean_bond_length_angstrom": 1.741, "formation_energy_ev_per_atom": -2.881, "bulk_modulus_gpa": 83.095, "shear_modulus_gpa": 52.888, "failures": [], "structure_from_the_learned_potential": {"cubic_cell_side_angstrom": 10.373, "positions_angstrom": {"Al": [[3.637, 4.075, 4.818], [7.183, 2.809, 9.637], [0.228, 1.305, 5.725], [6.183, 0.152, 0.642], [2.66, 7.023, 3.203], [8.472, 5.48, 9.098], [3.483, 1.123, 6.889], [4.426, 2.936, 0.341], [0.974, 4.657, 9.833], [3.593, 5.408, 9.857], [6.975, 9.068, 8.156], [3.291, 8.636, 5.494], [10.306, 1.735, 9.989], [10.278, 2.422, 2.224], [5.432, 7.993, 0.577], [9.99, 6.815, 1.208], [9.277, 9.828, 1.772], [7.89, 4.366, 1.824], [8.486, 2.425, 4.217], [9.737, 8.786, 7.134], [5.014, 5.381, 2.275], [2.498, 4.028, 2.111]], "N": [[3.723, 0.02, 5.483], [3.397, 5.216, 3.238], [6.725, 8.92, 4.157], [8.036, 3.958, 5.106], [5.684, 7.073, 2.105], [6.827, 6.55, 4.707]], "O": [[1.923, 8.632, 9.084], [4.893, 4.632, 0.721], [4.956, 5.404, 7.661], [9.1, 5.571, 2.315], [6.799, 0.453, 7.859], [7.421, 0.003, 1.976], [7.592, 1.02, 4.481], [9.973, 5.845, 10.066], [0.827, 3.936, 2.891], [8.561, 2.909, 2.474], [8.619, 1.833, 9.238], [2.852, 8.053, 1.786], [7.129, 6.559, 8.947], [2.265, 5.012, 0.634], [3.394, 0.429, 8.482], [6.5, 3.431, 8.219], [3.959, 3.67, 9.135], [6.491, 4.537, 2.928], [4.667, 6.913, 9.72], [8.054, 8.369, 6.62], [2.482, 4.394, 6.118], [8.912, 9.681, 8.427], [0.869, 6.541, 2.586], [2.189, 6.005, 8.822], [9.128, 1.32, 6.669], [10.363, 9.663, 3.112], [10.167, 5.487, 4.89], [4.378, 2.626, 6.853], [9.348, 7.865, 4.568], [2.876, 0.086, 2.982], [8.978, 5.127, 7.465], [4.202, 7.698, 4.249], [0.046, 3.375, 6.16], [5.3, 0.803, 3.278], [0.279, 3.216, 0.492], [4.716, 9.622, 1.122], [5.64, 8.092, 7.54], [10.18, 1.828, 4.059], [1.139, 3.595, 8.454], [0.356, 7.439, 7.451], [5.303, 4.384, 5.213], [3.196, 2.582, 1.446], [0.244, 9.773, 5.795], [7.819, 4.265, 0.053], [9.96, 0.961, 1.184], [0.798, 0.699, 8.936], [2.958, 7.691, 6.881], [9.283, 8.315, 0.983], [3.386, 2.453, 4.176], [6.545, 9.107, 9.986], [5.943, 1.889, 0.212], [1.764, 8.107, 4.459], [1.781, 1.8, 6.55], [2.308, 0.009, 0.503]], "Si": [[5.629, 6.717, 8.328], [6.728, 0.111, 3.547], [1.505, 3.415, 6.908], [9.324, 4.568, 6.01], [3.118, 9.624, 1.644], [3.818, 0.903, 4.038], [2.127, 10.222, 9.277], [7.796, 7.916, 5.071], [6.693, 4.85, 4.623], [0.046, 5.328, 3.325], [1.878, 7.401, 8.014], [8.361, 0.798, 7.932], [5.763, 7.574, 3.713], [0.289, 8.829, 4.404], [4.983, 3.746, 7.804]]}}, "structure_relaxed_by_dft": {"cubic_cell_side_angstrom": 10.352, "positions_angstrom": {"Al": [[3.638, 4.072, 4.807], [7.175, 2.819, 9.613], [0.243, 1.305, 5.714], [6.167, 0.161, 0.643], [2.658, 7.006, 3.19], [8.459, 5.48, 9.089], [3.492, 1.096, 6.881], [4.414, 2.917, 0.329], [0.977, 4.65, 9.813], [3.593, 5.384, 9.809], [6.948, 9.066, 8.142], [3.287, 8.606, 5.48], [10.298, 1.745, 9.956], [10.26, 2.409, 2.219], [5.394, 7.989, 0.573], [9.977, 6.806, 1.21], [9.254, 9.81, 1.759], [7.873, 4.356, 1.83], [8.483, 2.415, 4.222], [9.71, 8.78, 7.124], [5.01, 5.363, 2.254], [2.489, 4.011, 2.102]], "N": [[3.732, 0.007, 5.467], [3.398, 5.201, 3.229], [6.713, 8.908, 4.141], [8.035, 3.955, 5.101], [5.679, 7.056, 2.089], [6.814, 6.538, 4.697]], "O": [[1.905, 8.592, 9.09], [4.892, 4.611, 0.701], [4.921, 5.396, 7.664], [9.08, 5.565, 2.317], [6.774, 0.476, 7.843], [7.41, 0.012, 1.968], [7.564, 1.028, 4.485], [9.959, 5.84, 10.051], [0.828, 3.925, 2.894], [8.547, 2.903, 2.48], [8.611, 1.85, 9.212], [2.84, 8.036, 1.773], [7.111, 6.549, 8.921], [2.272, 5.001, 0.629], [3.389, 0.395, 8.467], [6.499, 3.444, 8.192], [3.943, 3.641, 9.1], [6.471, 4.52, 2.933], [4.639, 6.908, 9.699], [8.026, 8.368, 6.61], [2.503, 4.381, 6.127], [8.875, 9.669, 8.417], [0.876, 6.528, 2.581], [2.171, 5.971, 8.791], [9.113, 1.324, 6.645], [10.338, 9.64, 3.102], [10.164, 5.486, 4.895], [4.394, 2.585, 6.836], [9.332, 7.844, 4.569], [2.849, 0.09, 2.983], [8.985, 5.107, 7.469], [4.193, 7.68, 4.231], [0.068, 3.361, 6.138], [5.28, 0.807, 3.252], [0.282, 3.218, 0.502], [4.694, 9.619, 1.122], [5.618, 8.088, 7.515], [10.172, 1.813, 4.046], [1.134, 3.558, 8.454], [0.338, 7.424, 7.434], [5.297, 4.378, 5.234], [3.186, 2.567, 1.439], [0.248, 9.755, 5.793], [7.808, 4.27, 0.059], [9.931, 0.962, 1.165], [0.784, 0.687, 8.898], [2.945, 7.678, 6.874], [9.25, 8.296, 0.977], [3.377, 2.456, 4.165], [6.513, 9.095, 9.96], [5.937, 1.89, 0.2], [1.765, 8.087, 4.45], [1.797, 1.782, 6.538], [2.275, 0.019, 0.505]], "Si": [[5.606, 6.715, 8.31], [6.713, 0.122, 3.535], [1.521, 3.395, 6.906], [9.321, 4.559, 6.008], [3.096, 9.613, 1.64], [3.806, 0.903, 4.032], [2.108, 10.186, 9.258], [7.774, 7.906, 5.062], [6.685, 4.836, 4.625], [0.049, 5.318, 3.327], [1.859, 7.375, 8.001], [8.341, 0.814, 7.912], [5.756, 7.562, 3.693], [0.291, 8.811, 4.4], [4.975, 3.732, 7.77]]}}, "run_times": ["melt and quench on the learned potential PET-MAD-S 1.6 (with VASP's single points, to correct its pressure), 6 runs (97 to 102 atoms): 3,773 to 4,418 s each on 4 vCPUs (AMD EPYC, Intel Xeon).", "r²SCAN+rVV10 relaxation in VASP, 6 runs (97 to 102 atoms): 157 to 330 s each on 16 vCPUs (AMD EPYC, Intel Xeon).", "r²SCAN response to a field in VASP, 4 runs (97 to 102 atoms): 353 to 695 s each on 16 vCPUs (AMD EPYC, Intel Xeon).", "r²SCAN+rVV10 force constants in VASP, 4 runs (97 to 102 atoms): 427 to 609 s each on 16 vCPUs (AMD EPYC, Intel Xeon).", "r²SCAN+rVV10 elastic constants in VASP, 6 runs (97 to 102 atoms): 494 to 707 s each on 16 vCPUs (AMD EPYC, Intel Xeon).", "HSE06 levels in VASP, 4 runs (97 to 102 atoms): 66 to 121 s each on 16 vCPUs (AMD EPYC, Intel Xeon).", "r²SCAN optical spectrum in VASP, 4 runs (97 to 102 atoms): 246 to 450 s each on 16 vCPUs (AMD EPYC, Intel Xeon)."]}